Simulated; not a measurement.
{"formula": "SrLa2S2F4", "space_group": "I4/mmm", "property": "point defect", "of": {"defect": "Mg on La's site"}, "method": {"name": "r²SCAN supercell at one k-point, searched from several starting structures in PBEsol, corrected for its size, and set against HSE06's band edges", "program": "VASP 6.6.1, with our DFT code for the band edges and the permittivity, and pydefect 0.10.1 for the correction", "known_error": "Twenty-four acceptors' levels were 0.26 eV from measured ones on average, and mostly too deep; formation energies were 0.5 eV off for Schottky and Frenkel pairs, nearly all in halides, and a like calculation of neutral oxygen vacancies was 0.8 eV off."}, "notes": ["Charges from +1 to −1 were calculated, in a supercell of 81 atoms whose images lie 12.2 Å apart. There, at one mean-value k-point, away from Γ, VASP relaxed eight defect structures with PBEsol, and then, with r²SCAN, the best at each charge that the defect held. A relaxation stops, often at its first step in the second functional, once it is predicted to gain under 4 meV more in the first or 8 meV in the second, and that gain is counted. One that runs out of steps may have up to 50 meV left. The size correction (after Kumagai and Oba) uses a static permittivity of 11.3 to 14.9 by axis.", "F₂ is taken as no richer than at 1000 K and 1 bar, and all else is at 0 K.", "The remaining notes are on the crystal's structure and ground state.", "The gap in r²SCAN is typically 20 to 30% too narrow, by our tests."], "caution": "Some of these results are doubtful; see the notes after them.", "structure": {"cell": {"a": 4.062, "c": 19.747}, "sites": [["Sr", "2a", 0, 0, 0], ["La", "4e", 0, 0, 0.345], ["S", "4e", 0, 0, 0.1966], ["F", "8g", 0, 0.5, 0.0726]], "relaxed_in": "r²SCAN", "starting_structure": "a calculated one, made by putting other elements into a structure from the Materials Project or the Crystallography Open Database and relaxing it with the learned potential PET-OMat"}, "values": {"host_band_gap_eV": 2.75, "stable_charges": [0, -1], "further_charges_may_be_stable": true, "transition_levels": [{"charges": "0/-1", "above_valence_band_eV": null, "below_conduction_band_eV": null}], "formation_energy_with_fermi_level_at_valence_band_top_eV": {"0": null, "-1": 2.92}, "formation_energy_with_fermi_level_in_mid_gap_eV": 1.55, "growth_for_these_energies": {"favours_the_defect": "most", "chemical_potentials_from_elements_at_0_K_eV": {"Mg": -3.71, "La": -6.48}, "in_equilibrium_with": ["elemental S", "solid SrF₂ from the Materials Project", "solid LaSF from the Materials Project", "solid MgF₂ from the Materials Project", "solid SrS from the Materials Project"]}}, "ground_state": {"method": "r²SCAN", "program": "our DFT code", "energy_above_hull_meV_per_atom": 1, "magnetic_order": "none"}, "notes_on_the_results": {"notes": ["Aligned by the mean electrostatic potential, HSE06's valence-band top lies 0.33 eV below r²SCAN's, and its conduction-band bottom 0.18 eV above r²SCAN's, whose gap is 2.24 eV with the supercell's settings. Unless it is said below, a deep level stays put while those edges move, so its depth changes by that edge's shift.", "The level (0/−1) isn't settled: at a charge of 0, not every starting structure settled in the search for a distortion that traps its hole. It isn't known whether the defect can turn positive.", "At a charge of −1, it has 5 S at 2.36 to 2.72 Å, where La had 4 F at 2.60 Å and 5 S at 2.93 to 2.99 Å (of which 4 F are now 3.56 to 3.65 Å away), and lies 0.8 Å off the site.", "Much of the conduction-band bottom lies on La, whose 4f levels r²SCAN misplaces, so the defect's levels are less sure than usual.", "These further numbers aren't settled. At a charge of 0 the search for a trapped hole found one that is bound by 0.54 eV, but its atoms hadn't come to rest. The distortion that traps the hole costs 1.05 eV, so that its light would peak at 1.15 eV. With a calculated band mass of 0.84 free-electron masses, a hydrogen-like model would bind the hole at a charge of 0 by roughly 0.062 eV.", "These numbers aren't settled, and are only for information. With the Fermi level at the valence-band top, the formation energy came out at 2.86 eV or less at a charge of 0. A bound isn't a run's energy, but that of the next charge with a weakly bound carrier added.", "Only the nearest neighbours are listed, so longer bonds may be left out. HSE06 often makes so wide a gap too narrow, by a few tenths of an eV or, in the widest, by over 2 eV, so levels may lie further from one edge or both than is given, and one just inside the true gap may be missed. The edges' error also passes into the formation energies of charged states, and of those with a shallow or localised carrier."]}, "run_times": {"this_property": ["Our DFT code, r²SCAN single point (9 atoms, 64 k-points): 6 s on 4 vCPUs (Intel Xeon).", "Our DFT code, HSE06 single point with band energies (9 atoms, 64 k-points, bands at 1 k-point): 9.2 min on 16 vCPUs (Intel Xeon).", "Our DFT code, r²SCAN single point with band energies (9 atoms, 147 k-points, bands at 4 k-points): 8 s on 4 vCPUs (Intel Xeon).", "Our DFT code, r²SCAN DFPT Γ-point phonons, permittivity and Born charges with their ground state (9 atoms, 100 k-points, further k-points of its own for the field's response): 20 s on 16 vCPUs (AMD EPYC).", "pydefect, finite-size charge corrections, 12 runs: 2 to 4 s each on 4 vCPUs, summing to 32 s.", "Its runs, timed or not, include those on the perfect crystal, and any on an element, but not those behind its hull of competing phases."]}}